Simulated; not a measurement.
{"series": "Core levels after adsorption of the compounds MCp3 on α-cristobalite SiO₂(101) with 4.9 single silanols per nm²", "what_changes": "the central atom M", "about": "These values are gathered from the members' own records, and the series may have further members that aren't given here. A pair of members is compared in the methods that have both. The methods disagree on it if two put it in opposite orders, each by more than any stated margin, and it's otherwise too close to tell if one is within that margin. Signs are counted likewise. A percentage is null where the mean size is within the margin. Agreement between methods doesn't show that they're right.", "quantities": [{"quantity": "shift of the named atom's line from the free molecule's, in eV", "methods_and_checks": ["Plane-wave PAW DFT in VASP 6.6.1, as the difference of total energies with and without a core hole, corrected on a surface for the hole's periodic images. Each functional takes the same structure, which r²SCAN+rVV10 in our DFT code relaxed, mostly from a learned potential's proposal. Each element's binding energies are tied to one measured line, so the functionals' agreement on their size shows little, and it's their changes between members that test them. The runs have a frozen core, and on our test molecules r²SCAN's 2p shifts of Al, Si, P and S were on average 6 to 7% larger than all-electron PySCF's, by up to 0.6 eV, and some metals' were off by as large a share or more. A small shift whose initial- and final-state parts nearly cancel can be off by a larger one. A member with unlike atoms of an element gives the sort that its note names. Unless the quantity names an element, that atom can be of another element from one member to the next, as the one that binds comes first. Outside metals each face has its own zero, its vacuum level, so a change of binding energy between faces includes that of their potentials, and spectra wouldn't show it as it stands. Members can differ in their site and coverage, and their own records have the known errors."], "members": [{"member": "ScCp3", "note": "2p3/2 of Sc in ScCp3, bonded to 11 C, and to O of the surface; counted from free ScCp3's Sc bonded to 15 C; its own record has a doubt; its sort is unchecked against measurements", "r²SCAN": -0.7, "HSE06": -0.65, "PBEsol": -0.76}, {"member": "YCp3", "note": "3d5/2 of Y in YCp3, bonded to 15 C, and to O of the surface; counted from free YCp3's Y bonded to 15 C; its sort is unchecked against measurements", "r²SCAN": -0.53, "HSE06": -0.51, "PBEsol": -0.58}, {"member": "LaCp3", "note": "1s of C in LaCp3, bonded to H, 2 C and La; counted from free LaCp3's C bonded to H, 2 C and La; its own record has a doubt; its sort is unchecked against measurements. Its energy was slow to settle, probably as electrons drifted into a level that the hole pulls down, so every functional's value may include some or all of that transfer.", "HSE06": -0.53, "PBEsol": -0.54}]}, {"quantity": "C 1s binding energy from the clean face's vacuum level, in eV", "methods_and_checks": ["Plane-wave PAW DFT in VASP 6.6.1, as the difference of total energies with and without a core hole, corrected on a surface for the hole's periodic images. Each functional takes the same structure, which r²SCAN+rVV10 in our DFT code relaxed, mostly from a learned potential's proposal. Each element's binding energies are tied to one measured line, so the functionals' agreement on their size shows little, and it's their changes between members that test them. The runs have a frozen core, and on our test molecules r²SCAN's 2p shifts of Al, Si, P and S were on average 6 to 7% larger than all-electron PySCF's, by up to 0.6 eV, and some metals' were off by as large a share or more. A small shift whose initial- and final-state parts nearly cancel can be off by a larger one. A member with unlike atoms of an element gives the sort that its note names. Unless the quantity names an element, that atom can be of another element from one member to the next, as the one that binds comes first. Outside metals each face has its own zero, its vacuum level, so a change of binding energy between faces includes that of their potentials, and spectra wouldn't show it as it stands. Members can differ in their site and coverage, and their own records have the known errors."], "members": [{"member": "ScCp3", "note": "1s of C in ScCp3, bonded to H, 2 C and Sc; the mean of 1 at 288.45 and 10 at 289.32 in r²SCAN; its own record has a doubt; its sort is unchecked against measurements", "r²SCAN": 289.24, "HSE06": 289.3, "PBEsol": 289.32}, {"member": "YCp3", "note": "1s of C in YCp3, bonded to H, 2 C and Y; its sort is unchecked against measurements", "HSE06": 289.15, "PBEsol": 289.2}, {"member": "LaCp3", "note": "1s of C in LaCp3, bonded to H, 2 C and La; its own record has a doubt; its sort is unchecked against measurements. Its energy was slow to settle, probably as electrons drifted into a level that the hole pulls down, so every functional's value may include some or all of that transfer.", "HSE06": 289.15, "PBEsol": 289.2}]}, {"quantity": "shift from the substrate's own line, of a surface atom that the species has changed, in eV", "methods_and_checks": ["Plane-wave PAW DFT in VASP 6.6.1, as the difference of total energies with and without a core hole, corrected on a surface for the hole's periodic images. Each functional takes the same structure, which r²SCAN+rVV10 in our DFT code relaxed, mostly from a learned potential's proposal. Each element's binding energies are tied to one measured line, so the functionals' agreement on their size shows little, and it's their changes between members that test them. The runs have a frozen core, and on our test molecules r²SCAN's 2p shifts of Al, Si, P and S were on average 6 to 7% larger than all-electron PySCF's, by up to 0.6 eV, and some metals' were off by as large a share or more. A small shift whose initial- and final-state parts nearly cancel can be off by a larger one. A member with unlike atoms of an element gives the sort that its note names. Unless the quantity names an element, that atom can be of another element from one member to the next, as the one that binds comes first. Outside metals each face has its own zero, its vacuum level, so a change of binding energy between faces includes that of their potentials, and spectra wouldn't show it as it stands. Members can differ in their site and coverage, and their own records have the known errors."], "members": [{"member": "ScCp3", "note": "1s of surface O bonded to H and Si, and to Sc of the species; its own record has a doubt; its sort is unchecked against measurements", "r²SCAN": 0.95, "HSE06": 0.98, "PBEsol": 0.89}, {"member": "YCp3", "note": "1s of surface O bonded to H and Si, and to Y of the species; its sort is unchecked against measurements", "r²SCAN": 0.76, "HSE06": 0.76, "PBEsol": 0.7}, {"member": "LaCp3", "note": "1s of surface O bonded to H and Si, and to La of the species; its sort is unchecked against measurements", "r²SCAN": 0.78, "HSE06": 0.79, "PBEsol": 0.72}], "agreement": {"margin": 0.1, "all methods": {"on_each_member's_sign": {"agree": 3, "disagree": 0}, "on_each_pair's_order": {"agree": 2, "disagree": 0, "too_close_to_tell": 1}}, "HSE06 against r²SCAN": {"on_each_member's_sign": {"agree": 3, "disagree": 0}, "on_each_pair's_order": {"agree": 2, "disagree": 0, "too_close_to_tell": 1}, "mean_difference": 0.0133, "mean_absolute_difference_as_percent_of_the_mean_size": 1.6, "mean_absolute_difference_in_changes_between_members_as_percent_of_their_mean_size": 15.8}, "PBEsol against r²SCAN": {"on_each_member's_sign": {"agree": 3, "disagree": 0}, "on_each_pair's_order": {"agree": 2, "disagree": 0, "too_close_to_tell": 1}, "mean_difference": -0.06, "mean_absolute_difference_as_percent_of_the_mean_size": 7.2, "mean_absolute_difference_in_changes_between_members_as_percent_of_their_mean_size": 0.0}}}]}